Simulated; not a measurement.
{"formula": "PuB6", "space_group": "Pm-3m", "property": "plasma frequency and Fermi velocity", "method": {"name": "r²SCAN", "program": "The DFT code and BoltzTraP2 26.3.1", "known_error": "In our tests on 28 metals, its plasma frequencies missed the measured ones by 13% in the median and were mostly too high, most of all in the magnets Fe and FeSn, at 1.7 and 2.6 times the measured."}, "notes": ["BoltzTraP2 interpolated the bands from 918 irreducible k-points. The sums over the Fermi surface are at 300 K, without spin–orbit coupling, averaged over magnetic domains. The plasma frequency is Drude's, unscreened. All electrons are taken to have one mean free path λ, which isn't calculated. Correlations that make electrons heavier are left out.", "In reality an actinide's 5f bands are much changed by spin–orbit coupling and by correlation, which are left out, so these figures are only a rough guide wherever those bands reach the Fermi level.", "These are the figures of the magnetic order that is given, and can change much with that order.", "The remaining notes are on the crystal's structure and ground state.", "A partly filled 5f shell has several states in r²SCAN, and a calculation can end in one that is up to 0.1 eV per atom above the lowest, with another gap and another ranking of the magnetic orders. In our tests, r²SCAN's volumes for metals with moments on plutonium ran from 6% too small to 10% too large.", "The ground state's moments on plutonium are the spins alone, without the orbital moments that spin–orbit coupling brings. The real moments on plutonium, and their order, may be quite different, and in many such metals they vanish.", "DFT can miss strong correlation in the 5f bands of plutonium, so the real states at the Fermi level may be quite different.", "r²SCAN can give a metal moments that are too large, or that the real one lacks, and can choose the wrong order."], "values": {"plasma_frequency_eV": 1.24, "rms_fermi_velocity_1e5_m_per_s": 1.12, "resistivity_times_mean_free_path_1e-16_ohm_m2": 46.5}, "structure": {"cell": {"a": 4.113}, "sites": [["Pu", "1a", 0, 0, 0], ["B", "6f", 0.1993, 0.5, 0.5]], "relaxed_in": "r²SCAN", "starting_structure": "a measured one from the Crystallography Open Database"}, "ground_state": {"method": "r²SCAN", "program": "dft", "energy_above_hull_meV_per_atom": 0, "magnetic_order": "antiferromagnetic"}, "notes_on_the_results": {"notes": ["On their own k-mesh, these sums have 0.47 states per eV and atom at the Fermi level.", "The remaining notes are on the crystal's structure and ground state.", "Spin–orbit coupling takes the ground state's density of states at the Fermi level from 0.36 to 0.21 per eV per atom."]}, "run_times": {"this_property": ["r²SCAN single point with band energies, 7 runs (14 atoms, 648 k-points, spin-polarised): from 12 s (bands at 65 k-points) to 35 s (bands at 918 k-points) on 16 vCPUs (AMD EPYC), summing to 2.4 min.", "BoltzTraP2, band interpolation and Boltzmann transport, 4 runs (14 atoms, 8 bands): from 4 s (65 irreducible k-points) to 10 s (918 irreducible k-points) on 4 vCPUs (Intel Xeon), summing to 25 s.", "Together these used 40 vCPU-minutes."]}}